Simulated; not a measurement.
{"material": "amorphous As₂₃Ge₂₁Te₅₆", "family": "selector and phase-change alloys", "design": {"base": "Te", "second": "As", "second_percent": 23, "third": "Ge", "third_percent": 21, "fourth": null, "fourth_percent": 0}, "nominal_atomic_percent": {"As": 23.0, "Ge": 21.0, "Te": 56.0}, "method": "One cell of this glass, which learned potentials quenched from the melt and DFT then relaxed. One cell's values scatter about the glass's. The melts were cooled under a load, which was chosen to bring six trial glasses near their measured densities. So fast a quench leaves more disorder than a real glass has, and the composition may really crystallise or unmix. VASP then calculated the cells in r²SCAN+rVV10 at one k-point, without spin. A cell counts as relaxed if no force is over 0.15 eV/Å. A learned potential proposes how the ions follow a strain or a field, and directions in which it slides are pinned. That can leave one cell's modulus a fifth too high. The moduli are Voigt's averages, an upper bound. Neighbours are counted within 0.4 Å of the sum of their covalent radii but not across four-membered rings, and their means are over the atoms. The mean bond length averages each kind of bond's median. The formation energy is from the elements' crystals and molecules, whose runs had their own cutoff and k-meshes, with no correction. The electrons' responses are plain r²SCAN's. The spectrum is of independent electrons on a finer mesh, with the empty bands raised by HSE06's shift. Tauc's line is fitted where α is 100,000 to 400,000 per cm. The index is at 1550 nm, from that spectrum alone. The index leaves out the defects' absorption, below the Tauc gap or under 0.25 eV in r²SCAN. A nearly gapless cell's index can be a fifth from the others'.", "check_against_measurements": {"summary": "Against measurements on chalcogenide films and glasses, this method's mean error, and its root-mean-square error in a change, were: density 3% low and 4% (32 cases, and 1 with no value); Young's modulus 14% low and 20% (32 cases); index 7% high and 11% (18 cases); dielectric constant κ 4% high and 24% (8 cases, and 2 with no value); Tauc gap 22% low and 29% (27 cases). Over amorphous materials of all sorts, they were 1% high and 2% for 50 bond lengths, and 1% high and 13% for 53 coordination numbers. Between like materials the Tauc gap did no better than predicting no change. There were too few cases to judge dielectric constant κ. No formation energy or thermal conductivity was compared.", "properties": {"density": {"bar": "met", "least_change_taken_as_resolved": "10%"}, "Young's modulus": {"bar": "missed, with an error in a change of 20%, against a bar of 13% and 44% for predicting no change", "least_change_taken_as_resolved": "22%"}, "refractive index": {"bar": "missed, with an error in a change of 11%, against a bar of 3.5% and 22% for predicting no change", "least_change_taken_as_resolved": "13%"}, "mean bond length": {"bar": "missed, with an error in a change of 2.7% among films, against a bar of 2% and 22% for predicting no change", "least_change_taken_as_resolved": "4%"}, "mean coordination number": {"bar": "missed, with an error in a change of 13% (15% among films), against a bar of 10% and 69% for predicting no change", "least_change_taken_as_resolved": "17%"}}, "failed": {"Tauc gap, between like materials": "an error in a change of 29%, against a bar of 9% and 24% for predicting no change"}}, "atoms_in_the_cell": {"As": 22, "Ge": 20, "Te": 54}, "density_g_per_cm3": 5.275, "youngs_modulus_gpa": 18.989, "mean_coordination": 2.667, "mean_bond_length_angstrom": 2.638, "formation_energy_ev_per_atom": 0.081, "static_dielectric_constant": 25.068, "refractive_index": 4.146, "tauc_gap_ev": 0.678, "bulk_modulus_gpa": 16.471, "shear_modulus_gpa": 7.259, "electronic_dielectric_constant": 13.778, "hse06_gap_between_levels_at_gamma_ev": 1.046, "failures": [], "structure_from_the_learned_potential": {"cubic_cell_side_angstrom": 14.655, "positions_angstrom": {"As": [[4.223, 1.263, 13.718], [12.069, 2.868, 0.173], [8.238, 7.849, 7.052], [11.171, 10.392, 11.192], [5.309, 3.506, 13.531], [2.766, 6.274, 11.948], [4.719, 7.725, 11.487], [3.516, 9.585, 10.384], [13.51, 11.966, 4.288], [5.881, 3.581, 1.301], [4.709, 1.785, 4.869], [1.21, 8.152, 12.481], [10.686, 2.454, 11.176], [1.245, 13.882, 12.07], [11.241, 4.111, 9.45], [13.739, 7.224, 11.516], [7.332, 14.429, 11.081], [4.628, 0.406, 2.823], [10.484, 10.905, 14.444], [7.638, 2.001, 10.043], [8.451, 3.123, 12.108], [14.138, 8.223, 9.247]], "Ge": [[7.759, 5.52, 7.843], [7.031, 0.013, 2.5], [0.915, 0.899, 0.406], [7.854, 2.077, 1.36], [6.913, 11.052, 10.316], [5.04, 0.579, 11.501], [13.802, 8.953, 1.355], [7.716, 6.754, 3.388], [10.051, 5.993, 10.506], [12.291, 0.361, 2.411], [10.452, 9.575, 4.07], [14.344, 1.041, 7.407], [6.473, 10.568, 2.234], [11.975, 3.968, 12.638], [1.502, 6.351, 6.576], [6.416, 10.368, 4.71], [1.946, 8.124, 9.074], [0.011, 2.876, 3.105], [14.06, 8.288, 4.87], [13.552, 13.214, 9.345]], "Te": [[1.176, 7.571, 0.399], [13.599, 6.428, 7.307], [12.969, 3.852, 4.839], [0.248, 0.304, 3.26], [12.512, 10.207, 6.029], [9.744, 3.858, 7.355], [1.886, 6.226, 3.97], [6.963, 5.897, 0.914], [14.279, 4.638, 11.506], [12.986, 0.427, 14.297], [8.344, 14.162, 4.686], [10.543, 7.928, 8.858], [0.322, 13.201, 7.156], [4.491, 11.843, 5.739], [14.307, 4.004, 0.808], [7.331, 12.667, 0.864], [10.984, 13.685, 9.0], [8.717, 1.016, 13.813], [9.2, 9.369, 12.651], [2.086, 8.904, 6.563], [1.716, 13.007, 14.476], [10.007, 7.138, 5.239], [5.733, 8.97, 13.616], [10.604, 6.156, 13.043], [3.628, 12.708, 3.24], [10.042, 11.062, 8.933], [3.359, 0.399, 6.598], [5.881, 7.812, 5.118], [3.423, 13.416, 10.5], [5.084, 2.636, 9.922], [7.693, 4.041, 4.499], [13.921, 1.09, 9.994], [5.366, 9.686, 8.512], [3.264, 5.045, 14.251], [2.499, 3.673, 3.224], [7.498, 5.653, 10.441], [13.051, 10.429, 14.036], [4.905, 11.616, 12.275], [7.108, 1.56, 6.048], [5.611, 4.655, 6.742], [11.514, 12.447, 2.693], [8.474, 8.899, 1.867], [8.673, 10.941, 5.761], [2.607, 5.582, 8.815], [1.654, 2.6, 6.836], [10.776, 12.676, 12.476], [0.617, 10.351, 3.007], [12.186, 1.481, 5.966], [14.545, 11.428, 10.85], [6.633, 13.309, 8.842], [4.258, 9.544, 1.266], [9.752, 3.091, 2.769], [12.337, 7.354, 2.721], [2.0, 1.926, 12.52]]}}, "structure_relaxed_by_dft": {"cubic_cell_side_angstrom": 14.652, "positions_angstrom": {"As": [[4.273, 1.412, 13.915], [12.167, 2.838, 0.127], [8.258, 7.735, 7.024], [11.36, 10.444, 11.109], [5.311, 3.716, 13.658], [2.903, 6.478, 11.996], [4.858, 7.934, 11.497], [3.853, 9.945, 10.366], [13.611, 11.756, 4.245], [5.936, 3.775, 1.444], [4.652, 1.816, 4.958], [1.212, 8.269, 12.395], [10.715, 2.5, 11.289], [1.431, 14.005, 12.143], [11.316, 4.086, 9.475], [13.885, 7.281, 11.195], [7.463, 0.005, 11.074], [4.432, 0.342, 2.987], [9.716, 10.799, 14.084], [7.619, 2.31, 10.163], [8.526, 3.278, 12.282], [14.27, 8.214, 8.906]], "Ge": [[7.764, 5.437, 7.887], [6.827, 0.044, 2.535], [0.973, 0.782, 0.571], [7.755, 2.063, 1.414], [7.46, 11.301, 10.251], [5.17, 0.726, 11.68], [13.493, 8.857, 1.202], [7.693, 7.258, 3.268], [10.134, 6.0, 10.439], [12.258, 0.229, 2.443], [10.525, 9.484, 4.082], [14.236, 1.107, 7.492], [5.966, 10.817, 2.348], [12.175, 4.052, 12.61], [1.821, 6.25, 6.496], [6.39, 10.368, 4.792], [2.15, 8.318, 8.93], [14.599, 2.703, 3.212], [14.232, 8.058, 4.717], [13.135, 13.35, 9.218]], "Te": [[0.429, 7.176, 14.629], [13.872, 6.232, 7.177], [12.817, 3.718, 4.83], [0.187, 0.093, 3.355], [12.652, 9.953, 5.966], [9.766, 3.778, 7.417], [2.438, 5.942, 3.939], [7.379, 5.914, 1.063], [14.431, 4.718, 11.283], [13.056, 0.365, 14.252], [8.161, 14.022, 4.644], [10.645, 7.761, 8.513], [0.266, 13.25, 7.292], [4.646, 11.755, 6.177], [14.458, 3.794, 0.872], [6.8, 12.785, 0.772], [10.586, 13.704, 8.701], [8.62, 1.063, 13.829], [8.832, 9.084, 12.303], [2.257, 8.839, 6.283], [1.848, 12.918, 14.455], [9.789, 6.914, 4.976], [5.906, 9.034, 13.7], [10.823, 6.288, 12.948], [3.615, 12.619, 3.684], [10.141, 10.9, 8.762], [3.247, 0.569, 6.768], [5.805, 7.767, 5.02], [3.592, 13.537, 10.591], [5.003, 2.841, 10.189], [7.71, 3.801, 4.587], [13.727, 1.137, 10.069], [5.847, 9.714, 8.595], [3.399, 5.434, 14.371], [2.508, 3.293, 3.328], [7.553, 5.819, 10.471], [12.403, 10.538, 14.185], [5.06, 11.61, 12.302], [7.117, 1.495, 6.161], [5.659, 4.396, 6.833], [11.461, 12.329, 2.917], [8.334, 9.384, 1.911], [8.741, 10.772, 5.757], [2.97, 5.764, 8.805], [1.6, 2.732, 7.255], [10.409, 12.61, 12.246], [0.543, 10.184, 2.731], [12.078, 1.33, 5.962], [13.883, 11.381, 10.669], [6.823, 13.605, 8.757], [4.072, 9.36, 1.308], [9.759, 2.843, 2.823], [12.324, 7.101, 2.678], [2.041, 1.945, 12.622]]}}, "run_times": ["melt and quench on a learned NEP in LAMMPS, and an anneal on PET-MAD-S 1.6, 6 runs (96 to 104 atoms): 1,003 to 1,110 s each on 4 vCPUs (AMD EPYC).", "r²SCAN+rVV10 relaxation in VASP, 6 runs (96 to 104 atoms): 494 to 2,407 s each on 16 vCPUs (AMD EPYC, Intel Xeon).", "r²SCAN response to a field in VASP, 3 runs (96 to 104 atoms): 2,571 to 6,549 s each on 16 vCPUs (AMD EPYC).", "r²SCAN+rVV10 force constants in VASP, 3 runs (96 to 104 atoms): 542 to 921 s each on 16 vCPUs (AMD EPYC).", "r²SCAN+rVV10 elastic constants in VASP, 6 runs (96 to 104 atoms): 681 to 1,745 s each on 16 vCPUs (AMD EPYC).", "HSE06 levels in VASP, 4 runs (96 to 104 atoms): 164 to 251 s each on 16 vCPUs (AMD EPYC, Intel Xeon).", "r²SCAN optical spectrum in VASP, 4 runs (96 to 104 atoms): 372 to 915 s each on 16 vCPUs (AMD EPYC, Intel Xeon).", "r²SCAN response to a field in VASP, with no result: 77 s on 16 vCPUs (Intel Xeon)."]}